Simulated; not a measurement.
{"formula": "CdGaBO4", "space_group": "I-4", "property": "electric field gradients and quadrupole couplings", "method": {"name": "r²SCAN", "program": "dft", "known_error": "In our tests on 74 crystals, 83 quadrupole couplings of various elements lay typically 10% from the measured ones, and within 25% four times in five, though small ones can be far off."}, "notes": ["The gradients are for atoms at rest. Vzz is the tensor's principal value of largest size. A coupling is the size of eQVzz/h, for the isotope's tabulated quadrupole moment Q (Stone, IAEA, INDC(NDS)-0833, 2021).", "The remaining notes are on the crystal's structure and ground state.", "The gap in r²SCAN is typically 20 to 30% too narrow, by our tests."], "caution": "Some of these results are doubtful; see the notes after them.", "values": {"sites": {"Cd": {"Vzz_1e21_V_per_m2": 10.9, "asymmetry": 0.0}, "Ga": {"Vzz_1e21_V_per_m2": 3.04, "asymmetry": 0.0, "Vzz_axis": "along c", "isotope": "69Ga", "quadrupole_coupling_size_MHz": 12.6, "highest_NQR_line_MHz": 6.29}, "B": {"Vzz_1e21_V_per_m2": 0.041, "asymmetry": 0.0, "isotope": "11B", "quadrupole_coupling_size_MHz": 0.04, "highest_NQR_line_MHz": 0.02}, "O": {"Vzz_1e21_V_per_m2": -7.68, "asymmetry": 0.9, "isotope": "17O", "quadrupole_coupling_size_MHz": 4.75, "highest_NQR_line_MHz": 1.28}}}, "structure": {"cell": {"a": 4.828, "c": 7.043}, "sites": [["Cd", "2a", 0, 0, 0], ["Ga", "2b", 0, 0, 0.5], ["B", "2c", 0, 0.5, 0.25], ["O", "8g", 0.1482, 0.2894, 0.3633]], "relaxed_in": "r²SCAN", "starting_structure": "a calculated one, made by putting other elements into a structure from the Materials Project or the Crystallography Open Database and relaxing it with the learned potential PET-OMat"}, "ground_state": {"method": "r²SCAN", "program": "dft", "energy_above_hull_meV_per_atom": 9, "magnetic_order": "none"}, "notes_on_the_results": {"notes": ["By Löwdin's projections, Ga's p orbital along the axis of Vzz holds 0.42 electrons, and the two across it 0.42 each on average. These counts move charge from anions to cations, so they compare only between sites with like neighbours, and to about 0.03 electron. In our tests an imbalance of under 0.2 electron followed the gradient poorly.", "Where the asymmetry is near 1, Vzz's sign and axis say little."]}, "run_times": {"this_property": ["r²SCAN single point with electric field gradients (7 atoms, 8×8×8 k-mesh): 10 s on 4 vCPUs (Intel Xeon).", "r²SCAN single point (7 atoms, 8×8×8 k-mesh): 15 s on 4 vCPUs (Intel Xeon).", "Together these used 1.7 vCPU-minutes."]}}